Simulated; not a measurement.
{"fragment": "SiH3SiHSiH3", "formula": "Si3H7", "covered_by": "Si*, 12 in the cell, or 8.9 a nm²", "face": "Mo₃Si(110)", "about": "Part of a network of reactions for the thermal atomic layer deposition of Mo3Si on itself. The slab was cut from the crystal at rev-vdW-DF2's lattice (a = 4.891 Å), and is 6.7 Å thick, with its lowest 44% of atoms held and Si outermost. In rev-vdW-DF2 it had the lowest surface energy of 15 endings of 5 low-index faces that aren't polar, each in its smallest cell, at chemical potentials midway between those of the film's equilibria with its two neighbouring solids. In rev-vdW-DF2's tests of this slab with Cl, CO and an adatom, a finer k-mesh than the energies' moved an energy of adsorption by up to 0.008 eV (0.5%), a wider cell (where the site was the same) by 0.005 eV (0.3%), and more held layers by 0.05 eV (3.1%), where the percentages are of those energies' mean size.", "method": "Plane-wave PAW DFT in our DFT code. rev-vdW-DF2 made the structures and vibrations, from starts that learned potentials proposed, and r²SCAN+rVV10, optB88-vdW and RPBE are single points on those structures. optB88-vdW is close kin to rev-vdW-DF2, so their agreement shows little. RPBE has no dispersion, so it binds large fragments too weakly, to the slab and to each other. A star marks what is adsorbed. Energies are electronic, with no zero-point energy unless they say so. PET-MAD ran with D3 dispersion. The slab is Mo48Si24, with its lowest 32 atoms held, in a cell of 1.35 nm² by 25 Å, with a dipole correction. Its k-mesh is 2×2 shifted for structures and 3×3 shifted for energies, which are extrapolated from a Gaussian smearing of 0.2 eV. Each energy had a search for lower electronic states. rev-vdW-DF2's also tested for a magnet, and the other methods have spin only where it found one. In a bond or a structure the slab's atoms are marked (s) and the layer's (l), and z is from the slab's highest atom under the layer alone. Atoms count as bonded within 1.22 times the sum of their covalent radii plus 0.1 Å, and hollows of different stacking aren't told apart. Wavenumbers are with the slab held still, so by the reduced mass the stretch of a bond to one of its atoms is too low, by up to about half where that atom is much the lighter. The layer is held still too, so the stretch of a heavy atom's bond to one of its light atoms can be several times too low. The layer serves as the surface. Its atoms stay near their places in the lowest arrangement found in which all touch the slab, and none of the slab's moves by over about 1.8 Å. Each energy is taken against that layer alone. Whatever the equation names is added to the whole layer. Whether such a layer would form, or last at a process's temperature, isn't tested here.", "the_layer_alone_in_rev-vdW-DF2": {"copies_by_their_bonds": {"Si to 3 Mo and 2 Si": 6, "Si to 2 Mo and 2 Si": 4, "Si to 3 Mo and 1 Si": 2}, "contacts_of_bonding_length_between_copies": {"Si–Si": 9}}, "known_errors": ["Against 9 binding energies of H, O and small molecules on Ru, Rh and Ir, derived from measurements, the mean absolute error was 0.33 eV (29% of the mean size) in rev-vdW-DF2, 0.49 (43%) in r²SCAN+rVV10, 0.33 (29%) in optB88-vdW and 0.29 (25%) in RPBE. In rev-vdW-DF2, all of them were too strong. RPBE's error is mostly that of NH₃ and two alkanes, which it binds too weakly or not at all. In rev-vdW-DF2, 7 differences between them of over 0.2 eV (0.61 on average) were 25% off, and 100% had the right sign. So rev-vdW-DF2 missed our pass mark (0.2 eV and 25%, with differences under 50% off and 85% right in sign). Trends between faces are barely tested. No measured case had a halogen, a precursor or a large ligand, or was on Mo or a compound.", "That check is of clean faces. Among spectators only two values were checked, water's binding among O on Ru and CO's barrier to burning among O on Rh (with 0.44 of a layer, against the measured 0.5), and the mean absolute error was 0.18 eV (20% of the mean size) in rev-vdW-DF2, 0.33 (37%) in r²SCAN+rVV10, 0.18 (21%) in optB88-vdW and 0.27 (30%) in RPBE. These are too few for a pass.", "A lower arrangement may exist. A fragment that is no step's reactant has seldom had such a start.", "Of 161 random states and tops on covered faces, a search twice as long from another seed found one lower by over 0.1 eV for 29 (18%), by 1.12 eV at most, and only a higher one for 25. It found one for 1 of the 2 that had none.", "In 14 random cases with no spin in the narrower cells, VASP's r²SCAN+rVV10 gave the saddles' heights over their two ends within 0.008 eV of this program's on average (1.0% of their mean size), and 0.04 eV at worst."], "search": "The learned potential PET-MAD relaxed 112 starts, and then 64 changes to the lowest. Another learned potential relaxed the lowest again, with more starts. DFT relaxed 5 of the proposed structures.", "reaction": "3 SiH4(g) → SiH3SiHSiH3* + 2.5 H2(g)", "its_energy_eV": {"covered": {"rev-vdW-DF2": -1.0, "r²SCAN+rVV10": -1.09, "optB88-vdW": -1.02, "RPBE": -0.2, "range": "0.89 eV, 108% of their mean size (0.09 eV without RPBE)", "signs": "agree"}, "clean": {"rev-vdW-DF2": -2.1, "r²SCAN+rVV10": -2.21, "optB88-vdW": -1.83, "RPBE": -1.09}}, "rise_from_the_clean_face_eV": {"rev-vdW-DF2": 1.1, "r²SCAN+rVV10": 1.12, "optB88-vdW": 0.82, "RPBE": 0.89, "range": "0.30 eV, 31% of their mean size (0.30 eV without RPBE)", "signs": "agree"}, "in_rev-vdW-DF2": {"bonded": "Si to 1 Si", "bonded_on_the_clean_face": "Si to 2 Mo and 2 Si; H to 1 Mo (×2); Si to 2 Mo and 1 Si", "bonds_to_the_slab_Å": {"Si5–Si(l)": [2.34]}, "own_bonds_Å": {"Si1–H2": 1.5, "Si1–H3": 1.49, "Si1–H4": 1.5, "Si1–Si5": 2.35, "Si5–H6": 1.5, "Si5–Si7": 2.35, "Si7–H8": 1.49, "Si7–H9": 1.5, "Si7–H10": 1.5}, "bader_charge_e": 0.17, "bader_charges_e": {"Si1": 2.0, "Si5": 0.68, "Si7": 1.98}, "work_function_eV": {"the_layer_alone": 4.97, "with_it": 4.7}, "wavenumbers_cm-1": "36 43 43 83 93 114 126 129 255 382 420 431 485 488 533 629 661 823 849 900 905 908 911 2088 2134 2136 2146 2150 2153 2161", "structure_Å": "Si1 0.00 0.00 4.73; H2 -0.01 -0.93 5.89; H3 -0.09 1.40 5.23; H4 -1.18 -0.29 3.86; Si5 2.00 -0.27 3.53; H6 2.38 -1.72 3.41; Si7 3.78 0.93 4.49; H8 3.47 2.39 4.42; H9 5.05 0.66 3.74; H10 3.96 0.54 5.92; Si(l) 1.74 0.61 1.38"}, "run_times": ["a search for a fragment's layers with the learned potential PET-MAD (104 atoms): 2,033 s on 16 vCPUs (AMD EPYC).", "anneals by molecular dynamics, and relaxations with a learned potential, and not DFT (84 atoms): 94 s on one shared H100.", "relaxations with a learned potential, and not DFT, 2 runs (84 to 94 atoms): 1 to 19 s each on one shared H100.", "rev-vdW-DF2 relaxation of a slab in our DFT code, 9 runs (84 to 94 atoms): 54 to 319 s each on 16 vCPUs (AMD EPYC, Intel Xeon).", "rev-vdW-DF2 single point on a slab in our DFT code, with a search for lower electronic states, 5 runs (84 to 94 atoms): 22 to 727 s each on 16 vCPUs (AMD EPYC, Intel Xeon).", "a search for a fragment's poses with the learned potential PET-MAD (94 atoms): 370 s on 16 vCPUs (AMD EPYC).", "r²SCAN+rVV10 single point on a slab in our DFT code, with a search for lower electronic states, 2 runs (84 to 94 atoms): 161 to 233 s each on 16 vCPUs (AMD EPYC, Intel Xeon).", "optB88-vdW single point on a slab in our DFT code, with a search for lower electronic states, 2 runs (84 to 94 atoms): 70 to 143 s each on 16 vCPUs (Intel Xeon).", "RPBE single point on a slab in our DFT code, with a search for lower electronic states, 2 runs (84 to 94 atoms): 61 to 85 s each on 16 vCPUs (Intel Xeon).", "rev-vdW-DF2 force constants of an adsorbate by finite differences in our DFT code, 2 runs (94 atoms): 668 to 858 s each on 16 vCPUs (Intel Xeon)."]}